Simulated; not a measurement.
{"formula": "SrIrPtGe2", "space_group": "P4/nmm", "property": "relaxed structure and formation energy", "method": {"name": "r²SCAN", "program": "our DFT code", "known_error": "On alloys and other crystals with few anions or none in our tests, it missed measured formation enthalpies by 0.05 eV per atom and volumes by 1.5% on average. Its competing phases and elements may have used any of our builds. Put on one zero, their energies agreed within 0.13 meV per atom in nine of ten, but about one magnetic run in fifty ended in another state."}, "notes": ["A learned potential took the relaxation's first steps, and DFT finished it. No distortion of lower symmetry was looked for, except any that an order of spins or orbitals brings, so the crystal may be unstable against one.", "The values with spin–orbit coupling rest on a further run, with no atom moved. All the others leave it out. In our tests on six compounds, our DFT code and VASP differed by 0.01 eV per atom on average in the coupling's effect on the formation energy.", "The hull is built from a list of measured and predicted phases of these elements, in the same method. Most of those were relaxed by a learned potential and then loosely by DFT, which in a few left the potential's cell as it was.", "In our tests the cohesive energies of 22 transition metals missed by 0.4 eV per atom on average, and a compound carries its elements' errors in proportion.", "The states at the Fermi level are averaged over about 0.1 eV.", "A label such as Ge1 counts that element's sites, in the structure's order.", "The formation energy is relative to fcc Sr (ferromagnetic in r²SCAN, unlike the real metal; the moments lower that metal by about 8 meV per Sr atom), fcc Ir, fcc Pt and diamond Ge.", "Our list of phases has no other structure of this formula, so none was compared."], "values": {"formation_energy_eV_per_atom": -0.79, "energy_above_hull_meV_per_atom": 0, "cohesive_energy_eV_per_atom": 5.26, "band_gap_eV": 0.0, "states_at_fermi_level_per_eV_per_atom": 0.37, "unenhanced_sommerfeld_coefficient_mJ_per_K2_per_mol_of_atoms": 0.88, "density_g_per_cm3": 10.76, "volume_Å3_per_atom": 19.14, "magnetic_order": "none", "formation_energy_with_spin_orbit_eV_per_atom": -0.77, "band_gap_with_spin_orbit_eV": 0.0, "states_at_fermi_level_with_spin_orbit_per_eV_per_atom": 0.38, "dimensions_of_bonding": 3, "is_polar": false, "nearest_neighbours_Å": {"Ir–Ge": 2.5, "Pt–Ge": 2.52, "Sr–Pt": 3.29}, "neighbours": {"Sr": "4 Pt at 3.29 Å, 8 Ge (4 at 3.31 and 4 at 3.36 Å) and 4 Ir at 3.38 Å [1 more Ge at 3.89 Å]", "Ir": "4 Ge at 2.50 Å, 4 Ir at 3.03 Å and 4 Sr at 3.38 Å", "Pt": "5 Ge (4 at 2.52 and 1 at 2.59 Å) and 4 Sr at 3.29 Å", "Ge1": "4 Pt at 2.52 Å, 4 Ge at 3.03 Å and 4 Sr at 3.36 Å [distorted cuboctahedron]", "Ge2": "4 Ir at 2.50 Å, 1 Pt at 2.59 Å and 4 Sr at 3.31 Å [1 more Sr at 3.89 Å]"}, "lowest_mixture_of_other_formulas": [{"formula": "SrIr2Ge2", "space_group": "I4/mmm", "share_of_atoms": 0.5, "formation_energy_eV_per_atom": -0.721, "structure_is_from": "the Materials Project"}, {"formula": "SrPt2Ge2", "space_group": "P2_1/c", "share_of_atoms": 0.5, "formation_energy_eV_per_atom": -0.858, "structure_is_by_analogy": true}], "energy_above_that_mixture_meV_per_atom": 0}, "structure": {"origin_choice": 2, "cell": {"a": 4.291, "c": 10.394}, "sites": [["Sr", "2c", 0.25, 0.25, 0.251], ["Ir", "2a", 0.75, 0.25, 0], ["Pt", "2c", 0.25, 0.25, 0.6276], ["Ge", "2b", 0.75, 0.25, 0.5], ["Ge", "2c", 0.25, 0.25, 0.8768]], "relaxed_in": "r²SCAN", "before_relaxation": {"source": "a guess, made by putting other elements into another crystal's structure, and relaxing or resizing it with learned potentials", "space_group": "P4/nmm", "origin_choice": 2, "cell": {"a": 4.293, "c": 10.464}, "sites": [["Sr", "2c", 0.25, 0.25, 0.2522], ["Ir", "2a", 0.75, 0.25, 0], ["Pt", "2c", 0.25, 0.25, 0.6281], ["Ge", "2b", 0.75, 0.25, 0.5], ["Ge", "2c", 0.25, 0.25, 0.8771]]}}, "repeats": [{"of": "relaxation and ground state", "report": ["VASP relaxed SrIrPtGe₂ again in r²SCAN, from our DFT code's structure but with its own starting spins, with VASP's own PAW files and energies of the elements. Our DFT code's values are in brackets.", "It has space group P4/nmm, with a = 4.289 Å (4.291 Å), c = 10.399 Å (10.394 Å), and no atom shifted by more than 0.006 Å within the cell.", "Formation energy: −0.795 eV per atom (−0.790).", "Volume: 19.13 Å³ per atom (19.14).", "Gap: 0.00 eV (0.00)."], "run_times": {"this_calculation": ["The learned potential PET-OMat, finite-difference Hessian to precondition DFT's relaxation (10 atoms): 10 s on 4 vCPUs (Intel Xeon)."]}}], "notes_on_the_results": {"notes": ["The relaxed crystal is itself among the listed phases, one built by analogy with a form of LaIrPtGe₂.", "No lower state came from starting with parallel or opposed spins."]}, "run_times": {"relaxation_and_ground_state": ["The learned potential PET-MAD, first guess at the structure, which DFT may not use (10 atoms): 14 s on 4 vCPUs (Intel Xeon).", "Our DFT code, r²SCAN single point, 8 runs (10 atoms): from 10 s (192 k-points, light settings) to 22 s (486 k-points) on 4 vCPUs (AMD EPYC), summing to 2.0 min.", "Our DFT code, r²SCAN single point, 4 runs (20 atoms, spin-polarised, light settings): from 10 s (98 k-points) to 17 s (96 k-points) on 16 vCPUs (AMD EPYC), summing to 57 s.", "Our DFT code, r²SCAN relaxation (10 atoms, 196 k-points, 5 steps): 19 s on 4 vCPUs (AMD EPYC).", "Our DFT code, r²SCAN single point with band energies (10 atoms, 256 k-points, bands at 126 k-points): 11 s on 16 vCPUs (AMD EPYC).", "Our DFT code, r²SCAN single point with density of states (10 atoms, 147 k-points, 1,176-point k-mesh for the density of states): 8 s on 16 vCPUs (AMD EPYC).", "Our DFT code, r²SCAN+SOC single point with density of states (10 atoms, 147 k-points, 1,176-point k-mesh for the density of states): 31 s on 16 vCPUs (AMD EPYC).", "Together these used 39 vCPU-minutes."]}}